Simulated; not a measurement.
{"subject": "A step of wet etching: the Si–Si bond of Si(SiH₃)(PH₂)(OH)–SiH₃, attacked in water by HF, with 3 further water molecules", "context": "The cluster is a free molecule that stands for one site of silicon with phosphorus, with no lattice to hold it. The etchant is met in dilute HF. Clusters and etchants are crossed systematically, so this needn't be a workable etch, and one step's rate isn't a film's etch rate.", "cluster_smiles": "O[Si:1]([SiH3])(P)[SiH3:2]", "etchant_smiles": "[FH:3]", "numbered_atoms": "1 is the centre, 2 leaves it, and 3 or an atom like it attacks. Protons on N, O, S and halogens are free to move, so the names are of the starting forms.", "total_charge": 0, "method": {"search": "A learned potential (OrbMol-v2), with a correction for the solvent that we fitted to DFT, searched at random for the complexes, intermediates and saddles, with protons passing directly or by way of the other molecules. It kept only paths on which the named etchant breaks the named bond, though a water may bind the centre too, and which leave the cluster's other bonds whole. So an attack by another of the molecules, on another bond or on a capping group may be faster. Most of that search ran on a quicker network that we taught to copy the potential, which then refined the lowest. All structures are closed shells, so no path by way of radicals, or of the solid's own electrons and holes, was searched.", "structures_and_vibrations": "B3LYP-D4 in PySCF, in a C-PCM continuum of water with SMD's radii (but at least 2 Å for metals), then converged the lowest candidates, followed each saddle downhill to both its ends by relaxations in short steps, and gave the vibrations, by differences of its forces. Its basis is def2-SVP on H to F, and def2-TZVP on heavier atoms without the main groups' f functions, with diffuse functions on N, chalcogens and halogens. Every structure, vibration and energy here is from DFT or beyond. ", "energies": "Final energies are single points by PySCF, in the def2-TZVPD basis with density fitting, in SMD's continuum of water at 25 °C, with SMD18's radii for Br and I and at least 2 Å for each metal. Elements past Kr have def2's scalar-relativistic core potentials, and there is no other relativity, no spin–orbit coupling and no counterpoise correction. The second continuum is C-PCM, with 1.2 times the van der Waals radii (1.32 Å for H, and at least 2.4 Å for metals) and no surface tensions. The values in a vacuum are on the same structures. There most ions with two or more negative charges don't bind their last electrons, which only the basis holds in. CCSD(T) is a composite estimate of its basis limit in a vacuum, with ωB97M-V's solvation energy added: Hartree–Fock in quadruple zeta, MP2's correlation extrapolated from triple and quadruple zeta (both by PySCF), and Psi4's DLPNO-CCSD(T) less its local MP2 in triple zeta, with its normal cut-offs, but for a tight one on pairs and looser ones on triples. The bases are jun-cc-pV(n+d)Z for H, B to F and Al to Cl, cc-pwCVnZ for the d block, and aug-cc-pwCVnZ less its highest diffuse shell for the heavier p block, with core potentials from Cu on. The d block's outer cores and the heavier p block's d shells are correlated, and other cores are frozen. On 14 small reactions of ours, the local approximation was 0.014 eV (0.6% of their mean size) from canonical CCSD(T) on average, and at most 0.04 eV (3%), and bound every complex a little too weakly.", "charges_and_bond_orders": "Charges, Wiberg's bond orders (both in intrinsic atomic orbitals) and frontier levels are ωB97M-V's in SMD. Atoms are numbered by their lines in that point's own structure, and angles are in degrees.", "free_energies": "A free energy adds to each method's energy the zero-point and thermal terms of a rigid rotor and harmonic oscillator, with Grimme's free-rotor entropy for soft modes, at 1 mol/L. Each state is the lowest arrangement that was found for it, with no symmetry number or entropy of conformers, so values are for one bond. Changes of conformer and of hydrogen bonds, the moves of protons away from an intermediate's centre or within the reactants' and products' complexes, and a metal's uptake of water are all taken to be fast.", "barriers_and_rates": "The barrier is the largest rise in free energy along the path, from the separate reactants, their complex, or any intermediate that is reached before that rise's top. B3LYP-D4, with estimated thermal terms, judges which minima off the path are so reached. But where such a minimum seemed deep enough to raise the barrier, and its way in lay within about 30 kJ/mol of that top, ωB97M-V at 25 °C settles it for all methods. Every method's barrier is along the path that is lowest by ωB97M-V, which needn't be its own lowest. Rates are Eyring's, with no tunnelling or recrossing. The continuum is that of pure water at 25 °C at every temperature, which is a rough stand-in for a hot or concentrated bath, and its own entropy is counted in the energy. Bringing molecules together costs a gas's entropy here, so a barrier from the separate reactants probably grows too fast with temperature, by roughly 15 kJ/mol in 100 K, and these rates give no reliable activation energy."}, "known_errors": "These calculations missed their check against measurements, in every method. On 31 measured rates of molecules in water, ωB97M-V's barriers are 13 kJ/mol (17%) off on average, which is over a hundredfold in rate. It orders 49 of 53 clearly different pairs of molecules' rates rightly, but its differences are about as far off as the measured ones are large. Against 19 etch rates of Si, Ge and their compounds, each taken as one site's barrier, it's 27 kJ/mol (30%) off, and orders only 16 of 21 clear pairs rightly, so it doesn't predict selectivities. Its 22 activation energies are 30 kJ/mol (51%) too low on average. No molecule tested an oxidation, fluoride's attack on Si, or any bond of Si or Ge but Si–O, and nothing tested HfO₂, ZrO₂, a low-k film or any III–V compound but AlN. For Si–Si and Si–H bonds, ωB97M-V's barriers are 4 kJ/mol (5%) off on average against five etch rates of silicon, in baths with no oxidant. In our own tests, three new searches in place of the one, with an earlier and less thorough way of following them up, moved 102 barriers by 4 kJ/mol (6%) on average, 13 of them by over 10, and by at most 26. Converging and vibrating the structures again in a triple-zeta basis on every atom moved 21 smaller cases' barriers by 1.2 kJ/mol (1.4%) on average, and by at most 4. The forces leave out the grid's response. Adding it, on a finer grid, moved 34 structures' free energies by 0.3 kJ/mol on average (0.4% of a typical barrier), and by at most 3.", "separate_reactants": {"about": "The zero of every level is the cluster alone at 1 mol/L, and the etchant together with its waters at 1 mol/L, each in the continuum.", "cluster": {"centre": "Si2", "centre's_charge": 0.65, "centre's_neighbours": [{"atoms": "Si2–Si4", "group": "SiH₃, which leaves", "length_ang": 2.347, "bond_order": 0.97, "charge": 0.38}, {"atoms": "Si2–O1", "group": "OH", "length_ang": 1.676, "bond_order": 0.74, "charge": -0.9, "hydrogen_bonds_accepted": 0, "angle_from_the_leaving_atom": 105}, {"atoms": "Si2–Si3", "group": "SiH₃", "length_ang": 2.354, "bond_order": 0.95, "charge": 0.35, "angle_from_the_leaving_atom": 111}, {"atoms": "Si2–P5", "group": "PH₂", "length_ang": 2.27, "bond_order": 0.98, "charge": -0.15, "angle_from_the_leaving_atom": 108}], "highest_filled_eV": -9.195, "lowest_empty_eV": 0.845}, "etchant_with_its_waters": {"molecules": "HF + 3 H₂O", "highest_filled_eV": -11.694}}, "mechanism": "associative: the centre takes a new group, and the bond breaks afterwards", "lowest_path_found": [{"point": "the reactants' complex", "molecules": "Si₃H₉PO + HF + 3 H₂O", "free_energy_at_25_C_kJ_per_mol": {"ωB97M-V": 25.8, "PBE0-D3(BJ)": 18.4, "r²SCAN-D4": 20.2, "LC-ωPBE-D3(BJ)": 23.6, "CCSD(T)": 26.9, "ωB97M-V in C-PCM": 24.9}, "energy_without_thermal_terms_by_ωB97M-V_kJ_per_mol": -28.2, "centre": "Si2", "centre's_charge": 0.65, "centre's_neighbours": [{"atoms": "Si2–Si5", "group": "SiH₃, which leaves", "length_ang": 2.348, "bond_order": 0.97, "charge": 0.38}, {"atoms": "Si2–O1", "group": "OH", "length_ang": 1.671, "bond_order": 0.74, "charge": -0.89, "hydrogen_bonds_accepted": 1, "angle_from_the_leaving_atom": 107}, {"atoms": "Si2–Si3", "group": "SiH₃", "length_ang": 2.35, "bond_order": 0.94, "charge": 0.36, "angle_from_the_leaving_atom": 113}, {"atoms": "Si2–P4", "group": "PH₂", "length_ang": 2.283, "bond_order": 0.94, "charge": -0.15, "angle_from_the_leaving_atom": 107}]}, {"point": "saddle 1", "what": "Between the two ends of its descents, Si2–F6 forms, H19 moves from F6 to O9 and H25 moves from O9 to O7.", "unstable_mode_per_cm": "448i", "that_mode_mostly_changes": ["O7–H25", "O9–H25"], "free_energy_at_25_C_kJ_per_mol": {"ωB97M-V": 61.1, "PBE0-D3(BJ)": 60.5, "r²SCAN-D4": 53.0, "LC-ωPBE-D3(BJ)": 63.4, "CCSD(T)": 75.3, "ωB97M-V in C-PCM": 71.5}, "energy_without_thermal_terms_by_ωB97M-V_kJ_per_mol": 4.9, "centre": "Si2", "centre's_charge": 0.82, "centre's_neighbours": [{"atoms": "Si2–Si5", "group": "SiH₃, which leaves", "length_ang": 2.353, "bond_order": 0.92, "charge": 0.3}, {"atoms": "Si2–O1", "group": "OH", "length_ang": 1.711, "bond_order": 0.67, "charge": -0.87, "hydrogen_bonds_accepted": 1, "angle_from_the_leaving_atom": 121}, {"atoms": "Si2–Si3", "group": "SiH₃", "length_ang": 2.422, "bond_order": 0.84, "charge": 0.22, "angle_from_the_leaving_atom": 96}, {"atoms": "Si2–P4", "group": "PH₂", "length_ang": 2.283, "bond_order": 0.92, "charge": -0.17, "angle_from_the_leaving_atom": 119}, {"atoms": "Si2–F6", "group": "F", "length_ang": 1.948, "bond_order": 0.28, "charge": -0.65, "hydrogen_bonds_accepted": 1, "angle_from_the_leaving_atom": 89}], "other_changing_bonds": [{"atoms": "F6–H19", "length_ang": 1.505, "bond_order": 0.16}, {"atoms": "O7–H25", "length_ang": 1.237, "bond_order": 0.39}, {"atoms": "O9–H25", "length_ang": 1.182, "bond_order": 0.44}]}, {"point": "intermediate 1", "what": "an adduct", "molecules": "Si₃H₉POF⁻ + H₃O⁺ + 2 H₂O", "free_energy_at_25_C_kJ_per_mol": {"ωB97M-V": 48.2, "PBE0-D3(BJ)": 48.9, "r²SCAN-D4": 43.8, "LC-ωPBE-D3(BJ)": 53.4, "CCSD(T)": 57.0, "ωB97M-V in C-PCM": 59.5}, "energy_without_thermal_terms_by_ωB97M-V_kJ_per_mol": -11.8, "centre": "Si2", "centre's_charge": 0.86, "centre's_neighbours": [{"atoms": "Si2–Si5", "group": "SiH₃, which leaves", "length_ang": 2.356, "bond_order": 0.93, "charge": 0.31}, {"atoms": "Si2–O1", "group": "OH", "length_ang": 1.729, "bond_order": 0.64, "charge": -0.84, "hydrogen_bonds_accepted": 1, "angle_from_the_leaving_atom": 119}, {"atoms": "Si2–Si3", "group": "SiH₃", "length_ang": 2.355, "bond_order": 0.93, "charge": 0.33, "angle_from_the_leaving_atom": 119}, {"atoms": "Si2–P4", "group": "PH₂", "length_ang": 2.459, "bond_order": 0.7, "charge": -0.36, "angle_from_the_leaving_atom": 89}, {"atoms": "Si2–F6", "group": "F", "length_ang": 1.797, "bond_order": 0.37, "charge": -0.64, "hydrogen_bonds_accepted": 1, "angle_from_the_leaving_atom": 92}], "imaginary_modes_counted_as_real_per_cm": ["4i"]}, {"point": "saddle 2", "what": "Between the two ends of its descents, Si2–Si5 breaks, H10 moves from O1 to Si5 and H23 moves from O8 to O1.", "unstable_mode_per_cm": "83i", "that_mode_mostly_changes": ["Si2–Si5", "Si5–H10"], "free_energy_at_25_C_kJ_per_mol": {"ωB97M-V": 92.8, "PBE0-D3(BJ)": 94.2, "r²SCAN-D4": 93.5, "LC-ωPBE-D3(BJ)": 109.8, "CCSD(T)": 104.8, "ωB97M-V in C-PCM": 102.9}, "energy_without_thermal_terms_by_ωB97M-V_kJ_per_mol": 36.0, "centre": "Si2", "centre's_charge": 1.2, "centre's_neighbours": [{"atoms": "Si2–Si5", "group": "SiH₃, which leaves", "length_ang": 3.475, "bond_order": 0.13, "charge": -0.25}, {"atoms": "Si2–O1", "group": "OH", "length_ang": 1.675, "bond_order": 0.69, "charge": -0.87, "hydrogen_bonds_accepted": 1, "angle_from_the_leaving_atom": 70}, {"atoms": "Si2–Si3", "group": "SiH₃", "length_ang": 2.343, "bond_order": 0.93, "charge": 0.34, "angle_from_the_leaving_atom": 75}, {"atoms": "Si2–P4", "group": "PH₂", "length_ang": 2.263, "bond_order": 0.92, "charge": -0.16, "angle_from_the_leaving_atom": 85}, {"atoms": "Si2–F6", "group": "F", "length_ang": 1.643, "bond_order": 0.59, "charge": -0.6, "hydrogen_bonds_accepted": 0, "angle_from_the_leaving_atom": 170}], "other_changing_bonds": [{"atoms": "Si5–H10", "length_ang": 2.429, "bond_order": 0.1}]}, {"point": "the products' complex", "molecules": "Si₂H₆POF + SiH₄ + 3 H₂O", "free_energy_at_25_C_kJ_per_mol": {"ωB97M-V": -93.4, "PBE0-D3(BJ)": -69.6, "r²SCAN-D4": -82.9, "LC-ωPBE-D3(BJ)": -78.4, "CCSD(T)": -87.3, "ωB97M-V in C-PCM": -92.7}, "energy_without_thermal_terms_by_ωB97M-V_kJ_per_mol": -138.8, "centre": "Si2", "centre's_charge": 1.24, "centre's_neighbours": [{"atoms": "Si2–Si5", "group": "SiH₄, which leaves", "length_ang": 4.21, "bond_order": 0, "charge": 0.57}, {"atoms": "Si2–O1", "group": "OH", "length_ang": 1.633, "bond_order": 0.8, "charge": -0.89, "hydrogen_bonds_accepted": 1}, {"atoms": "Si2–Si3", "group": "SiH₃", "length_ang": 2.352, "bond_order": 0.91, "charge": 0.32}, {"atoms": "Si2–P4", "group": "PH₂", "length_ang": 2.252, "bond_order": 0.95, "charge": -0.16}, {"atoms": "Si2–F6", "group": "F", "length_ang": 1.64, "bond_order": 0.59, "charge": -0.59, "hydrogen_bonds_accepted": 0}]}], "barrier": {"at_25_C_kJ_per_mol": {"ωB97M-V": 92.8, "PBE0-D3(BJ)": 94.2, "r²SCAN-D4": 93.5, "LC-ωPBE-D3(BJ)": 109.8, "CCSD(T)": 104.8, "ωB97M-V in C-PCM": 102.9}, "range_over_the_methods_kJ_per_mol": 17.0, "that_range_as_percent_of_ωB97M-V's_barrier": 18, "by_ωB97M-V_it_runs": "from the separate reactants to saddle 2", "its_parts_by_ωB97M-V_kJ_per_mol": {"energy_in_a_vacuum": 62.6, "the_continuum": -26.6, "zero_point_energy": 5.5, "thermal_enthalpy": -0.6, "minus_T_times_entropy": 51.9}, "the_same_rise_by_the_structures'_B3LYP-D4_kJ_per_mol": 109.4}, "rates": [{"celsius": 25, "barrier_by_ωB97M-V_kJ_per_mol": 92.8, "log10_of_the_rate_per_second_with_1_mol_per_L_of_etchant": {"ωB97M-V": -3.5, "PBE0-D3(BJ)": -3.7, "r²SCAN-D4": -3.6, "LC-ωPBE-D3(BJ)": -6.4, "CCSD(T)": -5.6, "ωB97M-V in C-PCM": -5.2}, "log10_of_the_dilute_rate_constant_from_the_separate_reactants_by_ωB97M-V_L_per_mol_s": -3.5}, {"celsius": 80, "barrier_by_ωB97M-V_kJ_per_mol": 102.9, "log10_of_the_rate_per_second_with_1_mol_per_L_of_etchant": {"ωB97M-V": -2.3, "PBE0-D3(BJ)": -2.6, "r²SCAN-D4": -2.4, "LC-ωPBE-D3(BJ)": -4.9, "CCSD(T)": -4.1, "ωB97M-V in C-PCM": -3.8}}], "another_path": {"mechanism": "associative: the centre takes a new group, and the bond breaks afterwards", "points": ["the reactants' complex", "saddle 1", "intermediate 1", {"point": "saddle 3", "what": "Between the two ends of its descents, Si2–Si5 breaks.", "unstable_mode_per_cm": "55i", "that_mode_mostly_changes": ["Si2–Si5"], "free_energy_at_25_C_kJ_per_mol": {"ωB97M-V": 97.3, "PBE0-D3(BJ)": 97.8, "r²SCAN-D4": 94.9, "LC-ωPBE-D3(BJ)": 113.8, "CCSD(T)": 109.4, "ωB97M-V in C-PCM": 107.0}, "energy_without_thermal_terms_by_ωB97M-V_kJ_per_mol": 41.8, "centre": "Si2", "centre's_charge": 1.23, "centre's_neighbours": [{"atoms": "Si2–Si5", "group": "SiH₃, which leaves", "length_ang": 3.656, "bond_order": 0.07, "charge": -0.26}, {"atoms": "Si2–O1", "group": "OH", "length_ang": 1.659, "bond_order": 0.72, "charge": -0.9, "hydrogen_bonds_accepted": 1, "angle_from_the_leaving_atom": 64}, {"atoms": "Si2–Si3", "group": "SiH₃", "length_ang": 2.35, "bond_order": 0.92, "charge": 0.33, "angle_from_the_leaving_atom": 79}, {"atoms": "Si2–P4", "group": "PH₂", "length_ang": 2.269, "bond_order": 0.91, "charge": -0.17, "angle_from_the_leaving_atom": 82}, {"atoms": "Si2–F6", "group": "F", "length_ang": 1.635, "bond_order": 0.61, "charge": -0.59, "hydrogen_bonds_accepted": 0, "angle_from_the_leaving_atom": 166}]}, {"point": "intermediate 2", "what": "an intermediate with the bond broken and a new group on the centre", "molecules": "Si₂H₆POF + SiH₃⁻ + H₃O⁺ + 2 H₂O", "free_energy_at_25_C_kJ_per_mol": {"ωB97M-V": 83.8, "PBE0-D3(BJ)": 86.4, "r²SCAN-D4": 77.7, "LC-ωPBE-D3(BJ)": 103.5, "CCSD(T)": 96.4, "ωB97M-V in C-PCM": 94.1}, "energy_without_thermal_terms_by_ωB97M-V_kJ_per_mol": 33.4, "centre": "Si2", "centre's_charge": 1.21, "centre's_neighbours": [{"atoms": "Si2–Si5", "group": "SiH₃, which leaves", "length_ang": 4.132, "bond_order": 0, "charge": -0.19}, {"atoms": "Si2–O1", "group": "OH", "length_ang": 1.636, "bond_order": 0.81, "charge": -0.9, "hydrogen_bonds_accepted": 1, "angle_from_the_leaving_atom": 44}, {"atoms": "Si2–Si3", "group": "SiH₃", "length_ang": 2.351, "bond_order": 0.92, "charge": 0.32, "angle_from_the_leaving_atom": 73}, {"atoms": "Si2–P4", "group": "PH₂", "length_ang": 2.252, "bond_order": 0.95, "charge": -0.15, "angle_from_the_leaving_atom": 147}, {"atoms": "Si2–F6", "group": "F", "length_ang": 1.655, "bond_order": 0.56, "charge": -0.58, "hydrogen_bonds_accepted": 1, "angle_from_the_leaving_atom": 102}]}, {"point": "saddle 4", "what": "Between the two ends of its descents, H19 moves from O1 to Si5, H20 moves from O7 to O1 and H23 moves from O8 to O7.", "unstable_mode_per_cm": "690i", "that_mode_mostly_changes": ["Si5–H19", "O1–H19"], "free_energy_at_25_C_kJ_per_mol": {"ωB97M-V": 81.8, "PBE0-D3(BJ)": 81.5, "r²SCAN-D4": 69.3, "LC-ωPBE-D3(BJ)": 98.6, "CCSD(T)": 94.4, "ωB97M-V in C-PCM": 92.2}, "energy_without_thermal_terms_by_ωB97M-V_kJ_per_mol": 39.3, "note": "By ωB97M-V, with the thermal terms, it lies under a neighbouring minimum, and so is no barrier from that side.", "centre": "Si2", "centre's_charge": 1.21, "centre's_neighbours": [{"atoms": "Si2–Si5", "group": "SiH₃, which leaves", "length_ang": 4.08, "bond_order": 0, "charge": -0.07}, {"atoms": "Si2–O1", "group": "OH", "length_ang": 1.624, "bond_order": 0.85, "charge": -0.93, "hydrogen_bonds_accepted": 1, "angle_from_the_leaving_atom": 43}, {"atoms": "Si2–Si3", "group": "SiH₃", "length_ang": 2.353, "bond_order": 0.92, "charge": 0.31, "angle_from_the_leaving_atom": 74}, {"atoms": "Si2–P4", "group": "PH₂", "length_ang": 2.256, "bond_order": 0.94, "charge": -0.16, "angle_from_the_leaving_atom": 146}, {"atoms": "Si2–F6", "group": "F", "length_ang": 1.659, "bond_order": 0.56, "charge": -0.58, "hydrogen_bonds_accepted": 1, "angle_from_the_leaving_atom": 104}], "other_changing_bonds": [{"atoms": "O1–H19", "length_ang": 1.147, "bond_order": 0.48}, {"atoms": "Si5–H19", "length_ang": 1.942, "bond_order": 0.43}, {"atoms": "O7–H23", "length_ang": 1.44, "bond_order": 0.24}, {"atoms": "O8–H23", "length_ang": 1.062, "bond_order": 0.59}]}, "the products' complex"], "barrier_at_25_C_kJ_per_mol": {"ωB97M-V": 97.3, "PBE0-D3(BJ)": 97.8, "r²SCAN-D4": 94.9, "LC-ωPBE-D3(BJ)": 113.8, "CCSD(T)": 109.4, "ωB97M-V in C-PCM": 107.0}}, "net_reaction": {"about": "That bond's reaction with the neutral reagent, between separate molecules in the continuum with no explicit water, each at 1 mol/L but for water, which is pure. Against eight measured equilibria, ωB97M-V's net reactions are 28 kJ/mol (109%) too favourable for the four in which HF replaces a borate's OH, and 6 (47%) off on average for the rest. Against the NBS tables (Wagman et al., J. Phys. Chem. Ref. Data 11, Suppl. 2, 1982), ωB97M-V in SMD hydrates a lone HF 14 kJ/mol (43%) too weakly, and a water 4 kJ/mol (16%) too strongly, which by itself makes the side with HF too high.", "smiles": "F + O[Si]([SiH3])([SiH3])P >> O[Si](F)([SiH3])P + [SiH4]", "free_energy_at_25_C_kJ_per_mol": {"ωB97M-V": -142.2, "PBE0-D3(BJ)": -117.3, "r²SCAN-D4": -135.9, "LC-ωPBE-D3(BJ)": -125.3, "CCSD(T)": -134.9, "ωB97M-V in C-PCM": -143.5}, "energy_without_thermal_terms_by_ωB97M-V_kJ_per_mol": -134.9}, "other_saddles_or_held_points": {"about": "These are the structures' own B3LYP-D4 energies, with no thermal terms, above the reactants' complex. None is on the paths above.", "list": [{"between": ["the reactants' complex", "an adduct"], "is_a_saddle": true, "energy_kJ_per_mol": 64.0, "changing_bonds_ang": ["O–H 1.58", "Si–F 1.95", "F–H 1.50", "O–H 1.24", "O–H 1.18"]}, {"between": ["the products' complex", "an adduct"], "is_a_saddle": true, "energy_kJ_per_mol": 101.6, "changing_bonds_ang": ["O–H 1.51", "Si–Si 3.37", "Si–H 2.43", "O–H 1.43", "O–H 1.04", "O–H 1.06"]}]}, "starts_in_the_search": 7932, "series": ["Si(SiH₃)(OH)R–SiH₃, in which what changes is the group R on the centre", "Si(SiH₃)(PH₂)(OH)–SiH₃ with each etchant"], "structures_ang": {"the separate cluster": ["O -1.918 -0.019 -0.529", "Si -0.349 0.055 0.056", "Si 0.765 -1.997 -0.238", "Si 0.691 1.771 -1.161", "P -0.199 0.569 2.262", "H -2.526 -0.655 -0.119", "H 0.119 -3.067 0.571", "H 0.737 -2.408 -1.667", "H 2.183 -1.870 0.192", "H 0.612 1.499 -2.621", "H 0.041 3.081 -0.886", "H 2.121 1.854 -0.766", "H -1.158 1.617 2.219", "H -1.119 -0.430 2.685"], "the reactants' complex": ["O 1.072 0.339 -0.202", "Si 0.394 -0.391 1.139", "Si 1.601 -2.315 1.741", "P -1.772 -0.932 0.662", "Si 0.353 1.221 2.846", "F -1.333 -0.066 -3.604", "O 0.900 -1.110 -2.419", "O -2.205 1.336 -1.864", "O -0.088 2.707 -0.967", "H -1.722 0.543 -2.857", "H 0.967 -2.944 2.930", "H 1.583 -3.294 0.620", "H 3.019 -2.001 2.069", "H -1.548 -2.274 0.255", "H -2.132 -1.247 1.999", "H -0.097 0.584 4.111", "H 1.709 1.795 3.054", "H -0.584 2.325 2.507", "H 0.130 -0.763 -2.921", "H 1.066 -0.190 -1.052", "H 1.654 -1.040 -3.024", "H -2.391 0.750 -1.103", "H -1.448 1.913 -1.556", "H 0.438 1.914 -0.701", "H 0.431 3.139 -1.662"], "saddle 1": ["O -1.662 -0.097 -0.313", "Si -0.571 -0.819 0.789", "Si -0.680 -2.903 -0.441", "P -1.400 -1.650 2.747", "Si 1.753 -0.520 0.574", "F -0.666 0.896 1.707", "O 0.904 2.602 -1.612", "O -0.494 0.667 -2.655", "O 0.098 3.041 0.626", "H -1.968 0.778 -0.025", "H -0.422 -2.781 -1.911", "H -2.016 -3.575 -0.340", "H 0.301 -3.925 0.044", "H -0.851 -2.957 2.666", "H -0.412 -1.142 3.631", "H 2.346 0.624 1.323", "H 2.434 -1.760 1.046", "H 2.139 -0.349 -0.858", "H -0.194 2.184 1.085", "H 1.829 2.303 -1.591", "H 0.367 1.855 -2.043", "H -1.167 0.979 -3.279", "H -0.994 0.320 -1.874", "H 0.815 3.421 1.162", "H 0.510 2.806 -0.456"], "intermediate 1": ["O 0.776 -0.621 1.183", "Si 1.002 0.687 0.075", "Si 2.696 2.293 0.384", "P 2.570 -0.605 -1.311", "Si -0.428 0.868 -1.788", "F -0.138 1.604 1.118", "O -2.658 0.873 1.615", "O -1.619 -1.463 1.558", "O -2.277 -2.707 -0.608", "H 1.345 -1.380 0.982", "H 3.981 1.654 0.792", "H 2.958 2.987 -0.910", "H 2.393 3.348 1.393", "H 3.363 -1.155 -0.264", "H 1.789 -1.784 -1.486", "H -1.683 1.638 -1.555", "H 0.281 1.517 -2.927", "H -0.839 -0.488 -2.262", "H -1.793 1.300 1.404", "H -3.235 1.071 0.860", "H -2.152 -0.583 1.581", "H -0.641 -1.167 1.442", "H -1.879 -1.965 0.707", "H -1.841 -2.293 -1.371", "H -1.969 -3.629 -0.612"], "saddle 2": ["O 0.341 0.994 1.119", "Si 1.674 0.336 0.346", "Si 2.840 -1.227 1.644", "P 1.267 -0.152 -1.826", "Si -0.654 -2.157 1.011", "F 2.608 1.681 0.211", "O -0.894 2.388 -2.600", "O -1.615 2.196 -0.150", "O -3.303 0.271 -0.112", "H -0.198 0.199 1.386", "H 4.296 -0.897 1.649", "H 2.679 -2.588 1.078", "H 2.358 -1.204 3.049", "H 2.638 -0.215 -2.192", "H 1.089 -1.547 -1.668", "H -0.901 -3.062 2.209", "H -2.105 -2.110 0.515", "H -0.162 -3.210 0.034", "H -0.231 1.672 -2.680", "H -2.318 1.443 -0.125", "H -0.412 3.206 -2.806", "H -1.332 2.320 -1.132", "H -0.812 1.829 0.343", "H -2.842 -0.552 0.152", "H -4.010 0.387 0.543"], "the products' complex": ["O 0.061 -0.896 0.569", "Si -0.468 -0.346 2.012", "Si 0.374 1.783 2.554", "P -2.705 -0.608 2.006", "Si -0.519 1.785 -1.619", "F 0.080 -1.359 3.180", "O 1.588 -1.912 -2.728", "O -0.894 -2.315 -1.584", "O 2.434 -0.630 -0.478", "H 0.732 1.957 -0.842", "H 1.824 1.876 2.240", "H 0.173 2.033 4.005", "H -0.358 2.817 1.781", "H -2.882 0.066 3.245", "H -2.921 0.548 1.208", "H -0.375 0.642 -2.551", "H -1.652 1.541 -0.695", "H -0.781 3.022 -2.397", "H 2.232 -1.072 -1.343", "H 0.678 -2.120 -2.400", "H 2.006 -2.773 -2.882", "H -0.681 -1.804 -0.769", "H 2.621 0.296 -0.700", "H 1.000 -0.741 0.231", "H -1.567 -1.788 -2.041"], "saddle 3": ["O -1.620 0.743 -0.073", "Si -1.574 -0.558 -1.102", "Si -2.637 -2.468 -0.240", "P 0.517 -0.879 -1.922", "Si 0.192 -0.976 2.072", "F -2.438 -0.005 -2.375", "O -0.312 3.037 -0.767", "O 1.943 1.962 -1.016", "O 2.845 1.545 1.325", "H -1.132 0.442 0.759", "H -1.626 -3.382 0.345", "H -3.623 -2.085 0.804", "H -3.350 -3.181 -1.335", "H 0.123 -1.495 -3.139", "H 0.786 -2.075 -1.214", "H 1.373 -0.213 2.685", "H 0.990 -2.183 1.601", "H -0.325 -1.563 3.378", "H -0.876 2.273 -0.482", "H 1.020 2.458 -0.897", "H -0.356 3.684 -0.045", "H 1.723 1.087 -1.423", "H 2.323 1.768 -0.070", "H 3.743 1.175 1.325", "H 2.296 0.888 1.805"], "intermediate 2": ["O -0.157 -1.419 -0.072", "Si -1.595 -0.717 0.269", "Si -1.682 0.194 2.435", "P -3.213 -2.158 -0.342", "Si 2.303 -0.227 1.549", "F -1.789 0.565 -0.759", "O 1.140 -1.173 -2.453", "O 2.112 1.047 -1.786", "O 0.094 2.559 -1.460", "H 2.484 0.900 -0.880", "H -1.208 -0.814 3.418", "H -3.095 0.540 2.746", "H -0.856 1.423 2.542", "H -4.263 -1.398 0.244", "H -3.013 -2.983 0.800", "H 3.101 0.722 0.639", "H 3.492 -1.036 2.038", "H 2.172 0.725 2.724", "H 0.662 -1.081 0.502", "H 0.580 -1.373 -1.661", "H 0.525 -1.093 -3.200", "H -0.649 1.965 -1.238", "H 1.724 0.122 -2.108", "H -0.176 3.018 -2.272", "H 1.304 1.688 -1.673"], "saddle 4": ["O -0.124 -1.370 -0.061", "Si -1.571 -0.707 0.259", "Si -1.701 0.215 2.420", "P -3.188 -2.164 -0.333", "Si 2.285 -0.256 1.515", "F -1.800 0.573 -0.771", "O 1.140 -1.166 -2.414", "O 2.111 1.061 -1.828", "O 0.086 2.554 -1.454", "H 2.511 0.928 -0.936", "H -1.243 -0.784 3.419", "H -3.116 0.568 2.715", "H -0.873 1.443 2.542", "H -4.240 -1.439 0.291", "H -2.946 -3.008 0.785", "H 3.104 0.698 0.642", "H 3.414 -1.147 1.988", "H 2.116 0.637 2.724", "H 0.761 -0.991 0.563", "H 0.589 -1.338 -1.602", "H 0.514 -1.108 -3.154", "H -0.653 1.952 -1.239", "H 1.717 0.121 -2.124", "H -0.192 3.032 -2.252", "H 1.301 1.695 -1.696"]}, "run_times": ["search by a learned potential (OrbMol-v2) plus a model of solvation (25 atoms): 799 s on 32 vCPUs (AMD EPYC).", "convergence of saddles, with the descents to their ends, by B3LYP-D4 in C-PCM water, in PySCF, 6 runs (25 atoms): 491 to 828 s each on 8 vCPUs (AMD EPYC).", "relaxation of the lowest candidates by B3LYP-D4 in C-PCM water, in PySCF, 5 runs (25 atoms): 42 to 501 s each on 8 vCPUs (AMD EPYC, Intel Xeon).", "vibrations by B3LYP-D4 in C-PCM water, in PySCF, 9 runs (14 to 25 atoms): 127 to 1,044 s each on 16 vCPUs (AMD EPYC, Intel Xeon).", "def2-TZVPD single points in PySCF, in four functionals in SMD water, and in ωB97M-V also in C-PCM and a vacuum, 14 runs (2 to 25 atoms): 11 to 1,090 s each on 4 vCPUs (AMD EPYC, Intel Xeon).", "search by a learned potential (OrbMol-v2) plus a model of solvation, 3 runs (11 to 14 atoms): 19 to 238 s each on 16 vCPUs (AMD EPYC).", "relaxation of the lowest candidates by B3LYP-D4 in C-PCM water, in PySCF, 5 runs (2 to 14 atoms): 12 to 156 s each on 4 vCPUs (AMD EPYC).", "vibrations by B3LYP-D4 in C-PCM water, in PySCF, 4 runs (2 to 11 atoms): 7 to 178 s each on 4 vCPUs (AMD EPYC).", "search by a learned potential (OrbMol-v2) plus a model of solvation, 2 runs (2 to 5 atoms): 11 to 16 s each on 4 vCPUs (AMD EPYC)."]}